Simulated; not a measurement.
{"formula": "CdGeP2", "space_group": "I-42d", "property": "point defect", "of": {"defect": "Sb on Ge's site"}, "method": {"name": "r²SCAN supercell at one k-point, searched from several starting structures in PBEsol, corrected for its size, and set against HSE06's band edges", "program": "VASP 6.6.1, with our DFT code for the band edges and the permittivity, and pydefect 0.10.1 for the correction", "known_error": "Twenty donors' levels were 0.15 eV from measured ones on average, but the seven deeper than 0.1 eV were 0.4 off and the worst 1.4; formation energies were 0.5 eV off for Schottky and Frenkel pairs, nearly all in halides, and a like calculation of neutral oxygen vacancies was 0.8 eV off."}, "notes": ["Charges from +1 to −1 were calculated, in a supercell of 48 atoms whose images lie 10.6 Å apart. There, at one mean-value k-point, away from Γ, VASP relaxed eight defect structures with PBEsol, and then, with r²SCAN, the best at each charge that the defect held. A relaxation stops, often at its first step in the second functional, once it is predicted to gain under 4 meV more in the first or 8 meV in the second, and that gain is counted. One that runs out of steps may have up to 50 meV left. The size correction (after Kumagai and Oba) uses a static permittivity of 13.2 to 13.3 by axis.", "The remaining notes are on the crystal's structure and ground state.", "The gap in r²SCAN is typically 20 to 30% too narrow, by our tests."], "caution": "Some of these results are doubtful; see the notes after them.", "structure": {"cell": {"a": 5.76, "c": 10.828}, "sites": [["Cd", "4a", 0, 0, 0], ["Ge", "4b", 0, 0, 0.5], ["P", "8d", 0.2834, 0.25, 0.125]], "relaxed_in": "r²SCAN", "starting_structure": "a measured one from the Crystallography Open Database"}, "values": {"host_band_gap_eV": 1.67, "stable_charges": [1, 0, -1], "transition_levels": [{"charges": "+1/0", "above_valence_band_eV": 1.39, "below_conduction_band_eV": 0.28}, {"charges": "0/-1", "above_valence_band_eV": 1.52, "below_conduction_band_eV": 0.15}], "formation_energy_with_fermi_level_at_valence_band_top_eV": {"+1": 0.32, "0": 1.71, "-1": 3.23}, "formation_energy_with_fermi_level_in_mid_gap_eV": 1.15, "growth_for_these_energies": {"favours_the_defect": "most", "chemical_potentials_from_elements_at_0_K_eV": {"Sb": 0.0, "Ge": -0.07}, "in_equilibrium_with": ["elemental Sb", "solid CdP₂ from the Materials Project"]}, "unpaired_electrons": {"+1": 0, "0": 1, "-1": 0}, "capture_of_a_carrier": {"charge_before": 0, "captures": "hole", "zero_phonon_line_eV": 1.39, "relaxation_energy_eV": 0.32, "mean_phonon_energy_meV": 27, "huang_rhys_factor": 12.0, "classical_barrier_to_nonradiative_capture_eV": 0.89, "emission_peak_if_radiative_eV": 1.07, "emission_width_at_300_K_eV": 0.32}}, "ground_state": {"method": "r²SCAN", "program": "our DFT code", "energy_above_hull_meV_per_atom": 0, "magnetic_order": "none"}, "notes_on_the_results": {"notes": ["Aligned by the mean electrostatic potential, HSE06's valence-band top lies 0.26 eV below r²SCAN's, and its conduction-band bottom 0.15 eV above r²SCAN's, whose gap is 1.26 eV with the supercell's settings. Unless it is said below, a deep level stays put while those edges move, so its depth changes by that edge's shift.", "At a charge of +1, it has 4 P at 2.49 Å, where Ge had 4 P at 2.34 Å. At a charge of 0, with one unpaired electron and 65% of the atoms' spin on two P and one Sb, it has 4 P at 2.53 to 2.59 Å, where Ge had 4 P at 2.34 Å. At a charge of −1, it has 4 P at 2.55 to 2.62 Å, where Ge had 4 P at 2.34 Å, and lies 0.5 Å off the site, and one P atom has moved 0.7 Å away from the defect's site.", "At a charge of 0 the defect can capture a hole from the valence-band top, which frees 1.39 eV. The atoms then move, by 4.2 amu^½ Å in mass-weighted distance, and give 0.32 eV to phonons, so the emission peaks at 1.07 eV. Of that relaxation, 0.02 eV is the correction for the cell's size, mostly for the ions' polarisation beyond it. The motion and its forces are only those within the cell. By the forces that set off that motion, the phonons' mean energy is 27 meV, and so the Huang–Rhys factor is 12. That makes the band 0.22 eV wide at half its height in the cold, and 0.32 eV at 300 K. The two states' parabolas cross 0.89 eV up, which is the classical barrier to capture without light. Any error in HSE06's gap passes into these energies. Stiff modes rule the phonons' mean energy, so the Huang–Rhys factor is a lower bound. In our tests in GaN, this method's emission peaks were 0.15 to 0.9 eV too low.", "The level (0/−1) lies inside r²SCAN's own conduction band, and would leave the gap if it moved with that edge to HSE06's. The charge 0 is stable by only 0.07 eV, which is within this method's error, so it may not be stable at all. Only the nearest neighbours are listed, so longer bonds may be left out."]}, "run_times": {"this_property": ["Our DFT code, r²SCAN single point (8 atoms, 75 k-points): 7 s on 4 vCPUs (Intel Xeon).", "Our DFT code, HSE06 single point with band energies (8 atoms, 75 k-points, bands at 3 k-points): 31 s on 16 vCPUs (AMD EPYC).", "Our DFT code, r²SCAN single point with band energies (8 atoms, 5×5×5 k-mesh, bands at 4 k-points): 11 s on 4 vCPUs (Intel Xeon).", "Our DFT code, r²SCAN DFPT Γ-point phonons, permittivity and Born charges with their ground state (8 atoms, 147 k-points, 256-point k-mesh for the field's response in a reduced basis): 2.2 min on 16 vCPUs (AMD EPYC).", "Our DFT code, r²SCAN DFPT permittivity and Born charges with their ground state (8 atoms, 600 k-points, 1,152-point non-uniform k-mesh for the field's response in a reduced basis): 15 min on 16 vCPUs (Intel Xeon).", "pydefect, finite-size charge corrections, 10 runs: 2 to 4 s each on 4 vCPUs (Intel Xeon), summing to 24 s.", "Its runs, timed or not, include those on the perfect crystal, and any on an element, but not those behind its hull of competing phases."]}}